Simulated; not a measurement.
{"formula": "Y3InS6", "space_group": "Pnnm", "property": "effective masses", "method": {"name": "r²SCAN without spin–orbit coupling or phonons, as the bare bands' conductivity masses, averaged over each edge's carriers at 300 K", "program": "The DFT code and BoltzTraP2 26.3.1", "known_error": "In our tests against HSE06 with spin–orbit coupling, r²SCAN's mean masses were 8% off for the electrons of 12 semiconductors and 13% off for the holes of nine, which were mostly too light."}, "notes": ["A carrier's mass is the harmonic mean over directions.", "The distance to the next band is the least at one k-point, among the states within 0.1 eV of the edge.", "The remaining notes are on the crystal's structure and ground state.", "The gap in r²SCAN is typically 20 to 30% too narrow, by our tests."], "structure": {"cell": {"a": 13.51, "b": 16.473, "c": 3.847}, "sites": [["Y", "4g", 0.2488, 0.1073, 0], ["Y", "4g", 0.3105, 0.8543, 0], ["Y", "4g", 0.4612, 0.2757, 0], ["In", "2a", 0, 0, 0], ["In", "2c", 0, 0.5, 0], ["S", "4g", 0.1116, 0.8824, 0], ["S", "4g", 0.1126, 0.2539, 0], ["S", "4g", 0.1821, 0.713, 0], ["S", "4g", 0.1919, 0.4796, 0], ["S", "4g", 0.404, 0.5861, 0], ["S", "4g", 0.4805, 0.1047, 0]], "relaxed_in": "r²SCAN", "starting_structure": "a calculated one from the Materials Cloud three-dimensional crystals database, as copied in the data set Massive Atomic Diversity"}, "values": {"electron_mass_mₑ": 0.59, "electron_masses_by_direction_mₑ": {"along c": 0.34, "along a": 0.63, "along b": 1.7}, "electron_density_of_states_mass_mₑ": 0.71, "effective_density_of_conduction_states_at_300_K_per_cm3": 1.5e+19, "conduction_bottom_at": "Γ", "distance_to_the_next_conduction_band_eV": 0.0, "hole_mass_mₑ": 1.4, "hole_masses_by_direction_mₑ": {"along b": 1.1, "along c": 1.4, "along a": 1.8}, "hole_density_of_states_mass_mₑ": 1.5, "effective_density_of_valence_states_at_300_K_per_cm3": 4.7e+19, "valence_top_at": "Γ", "distance_to_the_next_valence_band_eV": 0.0}, "ground_state": {"method": "r²SCAN", "program": "dft", "energy_above_hull_meV_per_atom": 12, "magnetic_order": "none"}, "run_times": {"this_property": ["r²SCAN single point with band energies, 6 runs (40 atoms, 12 k-points): from 25 s (bands at 22 k-points) to 2.7 min (bands at 320 k-points) on 16 vCPUs (AMD EPYC), summing to 9.8 min.", "BoltzTraP2, band interpolation and Boltzmann transport (40 atoms, 12 bands, 428 irreducible k-points): 9 s on 4 vCPUs (AMD EPYC).", "Together these used 2.6 vCPU-hours."]}}